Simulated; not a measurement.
{"formula": "Ga2GeO5", "space_group": "Cmcm", "property": "Seebeck coefficient against doping and temperature", "of": {"carriers": "electrons"}, "method": {"name": "Boltzmann equation at a constant relaxation time, on HSE06's bands with spin–orbit coupling, as our own script fitted them to its levels and r²SCAN's", "program": "The DFT code and BoltzTraP2 26.3.1", "known_error": "In our only tests with gaps over 1 eV in r²SCAN, on three oxides and TiCoSb, whose gaps reach 2.2 eV, it fell short of all 14 measured coefficients, typically by a third. Our checks add no k-points between the lines that a note describes, so a value can occasionally be off by several times what they show, above all where many bands cross near an edge, as in a supercell."}, "notes": ["Each mass is that of one parabolic band with as many electrons and the same conductivity or Seebeck coefficient.", "The values without an axis are for grains of all orientations side by side.", "While one sign of carrier conducts, the coefficient depends on how the relaxation time changes with energy, and not on its length. The second set of values has scattering in proportion to the density of states, which in doped crystals missed measurements by more, nearly always falling short, and sometimes had the wrong sign.", "The highest power factor is sought among the dopings of 10¹⁷ to 10²¹ per cm³ that give the coefficient the carriers' own sign, and leave the Fermi level within 0.5 eV of the gap.", "Doping only moves the Fermi level in the static crystal's bands, which is crude at 10²¹ per cm³. Phonon drag and polarons are left out, and whether the crystal can be so doped or so heated isn't calculated.", "The remaining notes are on the crystal's structure and ground state.", "The gap in r²SCAN is typically 20 to 30% too narrow, by our tests."], "values": {"net_doping_per_cm3": [1e+18, 1e+19, 1e+20, 1e+21], "seebeck_coefficient_microvolt_per_K": {"300 K": [-334, -152, -41, null], "600 K": [-424, -231, -80, null], "900 K": [-477, -282, -113, null]}, "seebeck_coefficient_with_scattering_by_density_of_states_microvolt_per_K": {"300 K": [-289, null, -24, null], "600 K": [-376, -187, -50, null], "900 K": [-428, -234, -75, null]}, "seebeck_coefficient_by_axis_microvolt_per_K": {"a": {"300 K": [-334, -152, -41, null], "600 K": [-424, -232, -80, null], "900 K": [-478, -283, -114, null]}, "b": {"300 K": [-333, -152, -41, null], "600 K": [-423, -231, -79, null], "900 K": [-477, -282, -113, null]}, "c": {"300 K": [null, -152, -41, null], "600 K": [-423, -231, -80, null], "900 K": [-477, -282, -113, null]}}, "conductivity_over_relaxation_time_1e18_per_ohm_m_s": {"300 K": [0.096, 0.95, 8.8, null], "600 K": [0.094, 0.93, 8.7, null], "900 K": [0.091, 0.9, 8.6, null]}, "conductivity_over_relaxation_time_by_axis_1e18_per_ohm_m_s": {"a": {"300 K": [0.096, 0.95, 8.9, null], "600 K": [0.094, 0.93, 8.8, null], "900 K": [0.091, 0.91, 8.6, null]}, "b": {"300 K": [0.093, 0.91, 8.4, null], "600 K": [0.09, 0.89, 8.3, null], "900 K": [0.087, 0.87, 8.2, null]}, "c": {"300 K": [0.1, 0.99, 9.1, null], "600 K": [0.097, 0.96, 9.0, null], "900 K": [0.094, 0.94, 8.9, null]}}, "fermi_level_above_the_conduction_band_bottom_eV": {"300 K": [-0.03, 0.05, 0.26, null], "600 K": [-0.12, 0.01, 0.25, null], "900 K": [-0.23, -0.04, 0.23, null]}, "conductivity_mass_in_electron_masses": {"300 K": [0.29, 0.3, 0.32, null], "600 K": [0.3, 0.3, 0.32, null], "900 K": [0.31, 0.31, 0.33, null]}, "seebeck_mass_in_electron_masses": {"300 K": [0.29, 0.29, 0.3, null], "600 K": [0.29, 0.29, 0.3, null], "900 K": [0.29, 0.29, 0.3, null]}, "highest_power_factor_over_relaxation_time_1e10_W_per_m_K2_s": {"300 K": null, "600 K": 6.2, "900 K": 11}, "doping_at_that_power_factor_per_cm3": {"300 K": null, "600 K": 4e+19, "900 K": 7e+19}, "seebeck_coefficient_at_that_power_factor_microvolt_per_K": {"300 K": null, "600 K": -133, "900 K": -134}, "gap_of_these_bands_eV": 4.55}, "structure": {"cell": {"a": 3.65, "b": 9.767, "c": 9.594}, "sites": [["Ga", "8f", 0, 0.133, 0.0678], ["Ge", "4c", 0, 0.8149, 0.25], ["O", "4c", 0, 0.2566, 0.25], ["O", "8f", 0, 0.0549, 0.6157], ["O", "8f", 0, 0.3112, 0.589]], "relaxed_in": "r²SCAN", "starting_structure": "a calculated one from the Alexandria database"}, "ground_state": {"method": "r²SCAN", "program": "dft", "energy_above_hull_meV_per_atom": 56, "magnetic_order": "none"}, "notes_on_the_results": {"notes": ["The bands are r²SCAN's, corrected by a fit to HSE06's own levels at 53 k-points. Near the edges the fit misses a point that is left out of it by about 8 meV, on average.", "The bands have a gap of 4.55 eV, against a gap of 3.45 eV in r²SCAN with spin–orbit coupling.", "Within 0.3 eV of their bottom, the conduction bands have minima at Γ (one valley).", "The sums count the calculated bands' states within 1.2 eV of the band edges, with BoltzTraP2's limit on the Fermi function's argument (fd._FD_XMAX) set to 60. For the second set, our script finds the mean squared velocity at each energy in bins of 0.005 meV, on up to eight randomly shifted k-meshes.", "BoltzTraP2 interpolated the bands from 630 k-points that symmetry leaves distinct, and misses further points near the edges by about 1 meV. The crystal's lattice planes lie up to 9.6 Å apart, so each k-point near a band edge was put on a line of 12 across the zone, at right angles to those planes. As a check, the sums were repeated with lines of half as many, and with a Fourier series that is smoother from one line to the next, each time with other random shifts. That changes the given tables of Seebeck coefficients and conductivities by 5% or less, with a coefficient's size taken as at least 86 μV/K and at most 500. Any that it changes by over 5%, or doesn't give, is null, as is an axis's coefficient wherever its conductivity is. So is any mass or power factor that rests on one, or itself changes by over 10%, or whose best doping isn't settled.", "A Seebeck coefficient is also null where the Fermi level would lie over 0.5 eV beyond the gap, which wasn't calculated."]}, "run_times": {"this_property": ["r²SCAN+SOC single point with band energies, 6 runs (16 atoms, 81 k-points): from 13 s (bands at 11 k-points) to 27 s (bands at 70 k-points) on 16 vCPUs (Intel Xeon), summing to 2.2 min.", "Gaussian-process model of a hybrid's correction to the bands, 4 runs: 1 to 3 s each on 4 vCPUs (AMD EPYC), summing to 9 s.", "HSE06+SOC single point with band energies, 3 runs (16 atoms, 24 k-points, light settings): from 57 s (bands at 12 k-points) to 2.1 min (bands at 18 k-points) on 16 vCPUs (Intel Xeon), summing to 5.0 min.", "r²SCAN+SOC single point with band energies, 4 runs (16 atoms, 81 k-points): from 51 s to 2.1 min (both of those: bands at 101 k-points) on 16 vCPUs (Intel Xeon), summing to 4.7 min.", "BoltzTraP2, band interpolation and Boltzmann transport, 3 runs (16 atoms, 13 bands): from 21 s (396 irreducible k-points) to 23 s (630 irreducible k-points) on 4 vCPUs (AMD EPYC), summing to 65 s.", "BoltzTraP2, band interpolation and search for valleys (16 atoms, 13 bands, 231 irreducible k-points): 4 s on 4 vCPUs (AMD EPYC).", "Together these used 3.3 vCPU-hours."]}}